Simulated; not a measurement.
{"formula": "Mg2SiO4", "space_group": "Cmc2_1", "property": "point defect", "of": {"defect": "interstitial H"}, "method": {"name": "HSE06 supercell at one k-point, with the atoms held where r²SCAN left them after a search in PBEsol, and corrected for its size", "program": "VASP 6.6.1, with our DFT code for the band gap and the permittivities, and pydefect 0.10.1 for the correction", "known_error": "Hydrogen's levels were 0.09 eV from measured ones on average in eight semiconductors, though in wide gaps it came out deep where a shallow state is also seen."}, "notes": ["Charges from +1 to −1 were calculated, in a supercell of 112 atoms whose images lie 10.9 Å apart. There, at one mean-value k-point, away from Γ, VASP relaxed eleven defect structures with PBEsol, and then, with r²SCAN, the best at each charge that the defect held. A relaxation stops, often at its first step in the second functional, once it is predicted to gain under 4 meV more in the first or 8 meV in the second, and that gain is counted. One that runs out of steps may have up to 50 meV left. The size correction (after Kumagai and Oba) uses a static permittivity of 10.6 to 18.4 by axis.", "Only its likeliest places were calculated, so a lower one may have been missed. Only the nearest neighbours are listed, so longer bonds may be left out.", "The remaining notes are on the crystal's structure and ground state.", "The gap in r²SCAN is typically 20 to 30% too narrow, by our tests."], "caution": "Some of these results are doubtful; see the notes after them.", "values": {"host_band_gap_eV": 6.74, "stable_charges": [1, -1], "transition_levels": [{"charges": "+1/-1", "above_valence_band_eV": 4.41, "below_conduction_band_eV": 2.33}]}, "structure": {"cell": {"a": 2.765, "b": 9.376, "c": 9.366}, "sites": [["Mg", "4a", 0, 0.1091, 0], ["Mg", "4a", 0, 0.3613, 0.169], ["Si", "4a", 0, 0.373, 0.8143], ["O", "4a", 0, 0.0061, 0.253], ["O", "4a", 0, 0.2477, 0.361], ["O", "4a", 0, 0.2946, 0.642], ["O", "4a", 0, 0.4548, 0.9776]], "relaxed_in": "r²SCAN", "starting_structure": "a calculated one from the Materials Project"}, "ground_state": {"method": "r²SCAN", "program": "our DFT code", "energy_above_hull_meV_per_atom": 208, "magnetic_order": "none"}, "notes_on_the_results": {"notes": ["VASP then ran HSE06 on four of the defect's structures and on the perfect cell, with the atoms held. Those are the states that were stable in r²SCAN or might become so, and the hybrid hasn't tested any other charge. The valence-band top is the perfect cell's highest level, moved by r²SCAN's step from its k-point to the true top, and the gap of 6.7 eV is HSE06's by our DFT code.", "As the Fermi level rises through the gap, the defect's charge goes from +1 to −1. (+1/−1) lies 4.41 eV above the valence-band top and 2.33 eV below the conduction-band bottom. It takes more than one electron at once (negative U), and there the charge 0 lies 1.83 eV higher.", "Counting from the valence-band top, the study from r²SCAN's energies, in the same gap, has (+1/−1) at 4.43 eV.", "At a charge of +1, it has 1 O at 1.10 Å. At a charge of −1, it has 1 Si at 1.43 Å and 1 Mg at 1.63 Å, and one Si atom has moved 0.7 Å towards it.", "HSE06 often makes so wide a gap too narrow, by a few tenths of an eV or, in the widest, by over 2 eV, so levels may lie further from one edge or both than is given, and one just inside the true gap may be missed.", "The remaining notes are on the crystal's structure and ground state.", "The crystal lies 208 meV per atom above another structure of this formula, a measured one (COD 9014297) in space group Pnma."]}, "run_times": {"this_property": ["Our DFT code, r²SCAN single point (14 atoms, 80 k-points): 11 s on 4 vCPUs (AMD EPYC).", "Our DFT code, HSE06 single point with band energies (14 atoms, 40 k-points, bands at 1 k-point): 22 s on 16 vCPUs (AMD EPYC).", "Our DFT code, r²SCAN single point with band energies (14 atoms, 225 k-points, bands at 4 k-points): 17 s on 4 vCPUs (AMD EPYC).", "Our DFT code, r²SCAN DFPT Γ-point phonons, permittivity and Born charges with their ground state (14 atoms, 80 k-points, further k-points of its own for the field's response): 29 s on 16 vCPUs (AMD EPYC).", "pydefect, finite-size charge corrections, 16 runs: 1 to 4 s each on 4 vCPUs (AMD EPYC), summing to 36 s.", "Its runs, timed or not, include those on the perfect crystal, and the semilocal search for the defect's structures."]}}